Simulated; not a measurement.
{"material": "amorphous Ge₂₇In₁₈Se₂₉Te₂₆", "family": "infrared chalcogenide glasses", "design": {"base": "Ge", "second": "In", "second_percent": 18, "third": "Te", "third_percent": 26, "fourth": "Se", "fourth_percent": 29}, "nominal_atomic_percent": {"Ge": 27.0, "In": 18.0, "Se": 29.0, "Te": 26.0}, "method": "One cell of this glass, which learned potentials quenched from the melt and DFT then relaxed. One cell's values scatter about the glass's. The melts were cooled under a load, which was chosen to bring six trial glasses near their measured densities. So fast a quench leaves more disorder than a real glass has, and the composition may really crystallise or unmix. VASP then calculated the cells in r²SCAN+rVV10 at one k-point, without spin. A cell counts as relaxed if no force is over 0.15 eV/Å. A learned potential proposes how the ions follow a strain or a field, and directions in which it slides are pinned. That can leave one cell's modulus a fifth too high. The moduli are Voigt's averages, an upper bound. Neighbours are counted within 0.4 Å of the sum of their covalent radii but not across four-membered rings, and their means are over the atoms. The mean bond length averages each kind of bond's median. The formation energy is from the elements' crystals and molecules, whose runs had their own cutoff and k-meshes, with no correction. The electrons' responses are plain r²SCAN's. The spectrum is of independent electrons on a finer mesh, with the empty bands raised by HSE06's shift. Tauc's line is fitted where α is 100,000 to 400,000 per cm. The index is at 1550 nm, from that spectrum alone. The index leaves out the defects' absorption, below the Tauc gap or under 0.25 eV in r²SCAN. A nearly gapless cell's index can be a fifth from the others'.", "check_against_measurements": {"summary": "Against measurements on chalcogenide films and glasses, this method's mean error, and its root-mean-square error in a change, were: density 3% low and 4% (32 cases, and 1 with no value); Young's modulus 14% low and 20% (32 cases); index 7% high and 11% (18 cases); dielectric constant κ 4% high and 24% (8 cases, and 2 with no value); Tauc gap 22% low and 29% (27 cases). Over amorphous materials of all sorts, they were 1% high and 2% for 50 bond lengths, and 1% high and 13% for 53 coordination numbers. Between like materials the Tauc gap did no better than predicting no change. There were too few cases to judge dielectric constant κ. No formation energy or thermal conductivity was compared.", "properties": {"density": {"bar": "met", "least_change_taken_as_resolved": "10%"}, "Young's modulus": {"bar": "missed, with an error in a change of 20%, against a bar of 13% and 44% for predicting no change", "least_change_taken_as_resolved": "22%"}, "refractive index": {"bar": "missed, with an error in a change of 11%, against a bar of 3.5% and 22% for predicting no change", "least_change_taken_as_resolved": "13%"}, "mean bond length": {"bar": "missed, with an error in a change of 2.7% among films, against a bar of 2% and 22% for predicting no change", "least_change_taken_as_resolved": "4%"}, "mean coordination number": {"bar": "missed, with an error in a change of 13% (15% among films), against a bar of 10% and 69% for predicting no change", "least_change_taken_as_resolved": "17%"}}, "failed": {"Tauc gap, between like materials": "an error in a change of 29%, against a bar of 9% and 24% for predicting no change"}}, "atoms_in_the_cell": {"Ge": 27, "In": 18, "Se": 29, "Te": 26}, "density_g_per_cm3": 5.273, "youngs_modulus_gpa": 23.183, "mean_coordination": 3.12, "mean_bond_length_angstrom": 2.66, "formation_energy_ev_per_atom": -0.207, "static_dielectric_constant": 21.231, "refractive_index": 3.702, "tauc_gap_ev": 0.642, "bulk_modulus_gpa": 20.712, "shear_modulus_gpa": 8.825, "electronic_dielectric_constant": 11.544, "hse06_gap_between_levels_at_gamma_ev": 0.8, "failures": [], "structure_from_the_learned_potential": {"cubic_cell_side_angstrom": 14.46, "positions_angstrom": {"Ge": [[5.524, 9.448, 7.752], [7.127, 1.887, 3.741], [12.611, 1.929, 12.27], [11.757, 2.674, 9.824], [4.165, 12.012, 2.335], [0.975, 3.758, 1.166], [1.166, 9.858, 1.788], [5.673, 4.327, 7.929], [4.715, 0.551, 0.715], [6.4, 1.552, 7.121], [0.621, 10.81, 4.114], [0.238, 10.405, 9.63], [2.989, 9.339, 0.103], [0.703, 2.348, 11.567], [5.407, 8.956, 5.345], [12.718, 6.72, 4.692], [2.424, 9.039, 12.043], [5.43, 7.369, 9.037], [7.86, 6.235, 11.426], [11.152, 11.978, 12.301], [8.788, 3.72, 0.743], [12.94, 3.346, 1.195], [2.586, 6.315, 4.104], [9.196, 9.195, 13.707], [0.679, 9.076, 6.348], [1.661, 6.099, 1.828], [11.031, 5.519, 12.754]], "In": [[1.156, 0.014, 2.121], [13.334, 9.723, 12.835], [11.769, 10.929, 1.689], [11.336, 10.933, 5.339], [10.469, 3.851, 4.159], [2.109, 2.49, 7.386], [7.788, 10.635, 10.28], [13.755, 2.967, 5.641], [10.136, 0.933, 6.566], [12.828, 13.592, 8.615], [4.755, 12.847, 6.652], [7.057, 12.876, 12.603], [7.276, 9.42, 2.25], [4.672, 2.527, 2.624], [6.523, 5.508, 3.532], [4.759, 0.967, 10.552], [3.643, 4.864, 11.449], [14.049, 6.863, 10.413]], "Se": [[4.266, 0.876, 5.989], [1.951, 2.449, 2.987], [3.803, 6.071, 8.0], [1.301, 8.362, 8.988], [5.107, 10.348, 0.653], [7.721, 10.327, 7.738], [7.775, 0.229, 5.402], [6.091, 13.565, 2.051], [13.013, 12.158, 3.747], [4.27, 4.69, 4.645], [7.328, 7.771, 4.458], [11.402, 8.746, 0.045], [9.192, 12.828, 10.967], [9.626, 2.307, 8.715], [11.555, 1.478, 4.47], [14.394, 7.747, 1.915], [11.703, 4.974, 6.161], [3.621, 10.837, 7.892], [7.919, 3.845, 5.034], [13.365, 1.725, 8.237], [1.231, 11.178, 11.635], [5.613, 3.486, 10.32], [3.374, 8.608, 4.169], [14.171, 11.235, 0.389], [9.126, 8.581, 11.361], [13.175, 4.364, 13.386], [0.426, 7.572, 12.81], [9.945, 9.958, 3.338], [7.781, 7.653, 0.274]], "Te": [[6.262, 4.553, 0.901], [8.822, 1.393, 1.807], [12.434, 8.681, 6.64], [10.797, 13.282, 0.336], [1.917, 13.091, 4.472], [0.482, 12.018, 7.625], [5.231, 7.252, 11.682], [7.74, 6.19, 8.61], [5.312, 11.118, 11.428], [6.403, 13.904, 8.842], [2.746, 13.445, 0.011], [3.702, 6.854, 0.489], [8.369, 11.583, 0.297], [2.077, 0.531, 10.114], [12.264, 9.635, 10.188], [13.029, 13.623, 11.382], [1.249, 4.474, 9.982], [2.553, 2.996, 13.51], [11.593, 5.462, 9.973], [9.44, 3.301, 12.722], [6.103, 11.327, 4.508], [6.242, 1.047, 13.026], [0.707, 6.179, 5.924], [10.256, 5.515, 1.945], [10.435, 12.674, 7.42], [13.338, 0.682, 0.52]]}}, "structure_relaxed_by_dft": {"cubic_cell_side_angstrom": 14.477, "positions_angstrom": {"Ge": [[5.556, 9.38, 7.825], [7.076, 1.783, 3.706], [12.61, 1.941, 12.302], [11.739, 2.601, 9.776], [4.188, 11.868, 2.383], [0.991, 3.86, 1.124], [1.243, 10.046, 1.827], [5.582, 4.243, 7.825], [4.698, 0.522, 0.724], [6.482, 1.506, 7.131], [0.736, 10.969, 4.241], [0.26, 10.43, 9.566], [2.996, 9.456, 0.064], [0.68, 2.436, 11.574], [5.439, 8.869, 5.423], [12.707, 6.616, 4.67], [2.505, 9.023, 12.049], [5.54, 7.257, 9.051], [8.018, 6.533, 11.879], [10.944, 12.016, 12.327], [8.718, 3.789, 0.757], [12.982, 3.423, 1.234], [2.618, 6.254, 4.116], [9.256, 9.342, 13.66], [0.763, 8.785, 6.343], [1.646, 6.192, 1.844], [10.995, 5.608, 12.766]], "In": [[1.153, 0.092, 2.077], [13.465, 9.743, 12.879], [11.833, 10.998, 1.774], [11.502, 10.972, 5.416], [10.462, 3.766, 4.147], [2.151, 2.406, 7.483], [7.753, 10.903, 10.216], [13.81, 2.836, 5.405], [10.128, 0.895, 6.51], [12.901, 13.7, 8.672], [4.722, 12.797, 6.617], [6.979, 12.809, 12.812], [7.483, 9.174, 2.263], [4.657, 2.576, 2.537], [6.554, 5.495, 3.659], [4.706, 0.846, 10.559], [3.684, 4.829, 11.402], [13.996, 6.905, 10.413]], "Se": [[4.308, 0.86, 6.033], [1.971, 2.525, 2.933], [3.806, 6.104, 7.985], [1.272, 8.341, 8.897], [5.155, 10.26, 0.7], [7.758, 10.262, 7.723], [7.8, 0.125, 5.35], [6.052, 13.562, 2.091], [13.118, 12.276, 3.809], [4.287, 4.614, 4.667], [7.417, 7.676, 4.685], [11.452, 8.84, 0.032], [9.062, 13.084, 11.084], [9.608, 2.38, 8.597], [11.491, 1.353, 4.356], [0.005, 7.918, 2.036], [11.709, 4.89, 6.145], [3.635, 10.775, 7.925], [7.916, 3.705, 5.032], [13.406, 1.796, 8.148], [1.257, 11.145, 11.6], [5.541, 3.352, 10.267], [3.426, 8.531, 4.209], [14.181, 11.34, 0.394], [9.182, 8.87, 11.281], [13.122, 4.447, 13.435], [0.467, 7.558, 12.802], [10.054, 10.032, 3.462], [7.895, 7.492, 14.355]], "Te": [[6.223, 4.697, 0.973], [8.771, 1.416, 1.718], [12.49, 8.595, 6.626], [10.732, 13.265, 0.343], [1.979, 13.307, 4.471], [0.5, 12.135, 7.628], [5.241, 7.227, 11.688], [7.682, 5.926, 8.521], [5.238, 11.223, 11.377], [6.387, 13.852, 8.82], [2.719, 13.543, 14.42], [3.626, 6.931, 0.434], [8.307, 11.656, 0.545], [1.982, 0.503, 10.204], [12.33, 9.667, 10.245], [12.938, 13.641, 11.461], [1.266, 4.524, 9.962], [2.55, 3.052, 13.478], [11.556, 5.434, 10.0], [9.235, 3.504, 12.705], [6.056, 11.264, 4.512], [6.19, 1.021, 13.049], [0.702, 5.997, 5.906], [10.251, 5.528, 1.972], [10.512, 12.711, 7.495], [13.341, 0.788, 0.511]]}}, "run_times": ["melt and quench on a learned NEP in LAMMPS, and an anneal on PET-MAD-S 1.6, 6 runs (100 atoms): 1,119 to 1,469 s each on 4 vCPUs (AMD EPYC).", "r²SCAN+rVV10 relaxation in VASP, 6 runs (100 atoms): 616 to 1,877 s each on 16 vCPUs (AMD EPYC).", "r²SCAN response to a field in VASP, 3 runs (100 atoms): 1,764 to 8,513 s each on 16 vCPUs (AMD EPYC).", "r²SCAN+rVV10 force constants in VASP, 2 runs (100 atoms): 509 to 758 s each on 16 vCPUs (AMD EPYC).", "r²SCAN+rVV10 elastic constants in VASP, 6 runs (100 atoms): 638 to 2,024 s each on 16 vCPUs (AMD EPYC, Intel Xeon).", "HSE06 levels in VASP, 4 runs (100 atoms): 159 to 341 s each on 16 vCPUs (AMD EPYC).", "r²SCAN optical spectrum in VASP, 4 runs (100 atoms): 400 to 593 s each on 16 vCPUs (AMD EPYC, Intel Xeon).", "r²SCAN response to a field in VASP, with no result: 130 s on 16 vCPUs (AMD EPYC)."]}